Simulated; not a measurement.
{"material": "amorphous Y₆₃Sc₂₁Zr₉Hf₇ oxide", "nominal_atomic_percent": {"Hf": 2.71, "O": 61.24, "Sc": 8.14, "Y": 24.42, "Zr": 3.49}, "how_its_cells_were_made": "The learned potential PET-MAD-S 1.6 cooled 6 melts of about 98 atoms (starting temperature 3600 to 4500 K) at 91 to 890 K/ps, with its pressure corrected to DFT's, to 45% of their starting temperature, and then to 300 K in a few ps. VASP, in r²SCAN+rVV10 without spin, then relaxed each glass's atoms and volume at 0 K. Springs kept the hot anions from pairing. So fast a quench leaves more disorder than a real glass has, and the composition may really crystallise or unmix.", "cells": 6, "density": {"method": "The volume that VASP's r²SCAN+rVV10 gave after the learned potential's quench.", "known_error": "It was 4% from the measured density (root mean square) in 45 oxide glasses and dense films.", "g_per_cm3": 5.25}, "thermal_conductivity": {"method": "Calculated by the harmonic theory of Allen and Feldman, in r²SCAN+rVV10 without spin, by our plane-wave PAW DFT code. That relaxed each cell's atoms again at its volume, to 0.003 eV/Å, and found its force constants by perturbation theory, at 500 eV and Γ. They were interpolated to 4×4×4 wavevectors, with the long-ranged forces of the Born charges. A mode's diffusivity sums its couplings to the others by the heat flux, and we gave that sum's delta function a Gaussian's standard deviation of 1 to 1.1 meV, which is four spacings of the lower half of the modes. The modes have Bose–Einstein statistics, and the structure is frozen at every temperature. Anharmonicity, the long free paths of sound waves, any electrons' heat and a film's interfaces are left out.", "known_error": "It usually reads low, and it failed its check on films. For about 55 bulk oxide glasses at room temperature, it gave a median 0.8 of the measured value, and 0.65 to 1.1 for eight in ten. About a quarter of those were measured as diffusivities, which we multiplied by our own heat capacities. For 19 oxide and nitride films the median was 0.8 too, but that range was 0.5 to 1.6, and it predicted the changes between one laboratory's films no better than assuming none. In–Zn and In–Ga–Zn oxides read 0.45 to 0.75, and no oxide of Hf or Zr could be checked. Other temperatures are nearly unchecked, and the cold values can be much lower still, as Si₃N₄'s was at 100 K.", "numerical_tests": "In tests on three to fourteen oxide cells each, other k-points, a higher cutoff or HSE06 moved the value at 300 K by under 2%. Twice the atoms moved Al₂O₃'s by 2%, and SiO₂'s by −1 ± 8%. VASP's force constants, with our own sum, agreed within 3% in two cells.", "cautions": ["Some of these results are doubtful; see the notes after them."], "at_300_k_w_per_m_k": 0.946, "its_standard_error_over_the_cells": 0.02, "by_cell_at_300_k_w_per_m_k": {"1": 0.897, "2": 0.98, "3": 0.935, "4": 0.949, "5": 1.0, "6": 0.914}, "thermal_diffusivity_at_300_k_mm2_per_s": 0.395, "by_temperature_w_per_m_k": {"100 K": 0.486, "150 K": 0.675, "200 K": 0.803, "250 K": 0.889, "300 K": 0.946, "400 K": 1.02, "500 K": 1.05, "600 K": 1.07}, "notes_on_the_results": {"cautions": ["In cell 3, the Bragg reflections are near or over our limit for a glass, so there may be some crystalline order."]}}, "minimum_thermal_conductivity": {"method": "Cahill and Pohl's formula, for comparison, with the speeds of sound from Voigt's averages of VASP's r²SCAN+rVV10 elastic constants. For those a learned potential proposed how the ions follow a strain.", "known_error": "For about 75 oxides and nitrides, the value at 300 K was a median 1.0 times the measured one, and 0.7 to 1.6 for eight in ten. Such cells' Young's moduli average about a fifth under the measured ones, so the speeds are probably a tenth low.", "longitudinal_and_transverse_speeds_km_per_s": [5.71, 2.97], "at_300_k_w_per_m_k": 0.99, "at_high_temperature_w_per_m_k": 1.1}, "thermodynamics": {"method": "Our harmonic sums over the same r²SCAN+rVV10 modes of our DFT code, at constant volume.", "known_error": "They weren't checked against measurements. They leave out anharmonicity, expansion, the glass transition and the configurational entropy.", "heat_capacity_j_per_g_k": {"100 K": 0.184, "150 K": 0.288, "200 K": 0.365, "250 K": 0.419, "300 K": 0.456, "400 K": 0.502, "500 K": 0.527, "600 K": 0.541}, "vibrational_entropy_at_300_k_j_per_k_and_mole_of_atoms": 20.3, "zero_point_energy_mev_per_atom": 62.2}, "vibrations": {"method": "Our sums over the same harmonic r²SCAN+rVV10 modes and Allen–Feldman diffusivities of our DFT code, with the cells pooled. A participation ratio is 1 where all atoms share a mode's energy equally.", "known_error": "They weren't checked against measurements. In four cells of various glasses, VASP's wavenumbers agreed within about 5 cm⁻¹ (root mean square). So small a cell describes the lowest band poorly, and overstates a localised mode's participation ratio.", "columns": ["per cent of the modes", "their mean diffusivity in mm²/s", "per cent of the conductivity at 300 K", "their mean participation ratio at Γ", "per cent of the infrared intensity at Γ, by the Born charges of every cell"], "by_wavenumber_per_cm": {"0 to 50": [1.2, 1.311, 5.1, 0.2, 0.1], "50 to 100": [6.1, 0.661, 12.8, 0.27, 0.9], "100 to 150": [9.7, 0.538, 16.3, 0.29, 1.8], "150 to 200": [10.1, 0.473, 14.4, 0.35, 3.9], "200 to 250": [9.1, 0.396, 10.5, 0.41, 7.6], "250 to 300": [9.3, 0.318, 8.2, 0.43, 14.5], "300 to 350": [9.7, 0.307, 7.8, 0.42, 17.4], "350 to 400": [9.4, 0.301, 7.0, 0.4, 19.9], "400 to 450": [8.8, 0.289, 5.9, 0.37, 13.5], "450 to 500": [7.7, 0.258, 4.2, 0.34, 9.9], "500 to 550": [5.6, 0.252, 2.7, 0.31, 4.4], "550 to 600": [4.6, 0.272, 2.2, 0.31, 2.3], "600 to 650": [4.2, 0.275, 1.8, 0.29, 2.2], "650 to 700": [2.8, 0.239, 1.0, 0.17, 1.1], "700 to 750": [1.4, 0.069, 0.1, 0.07, 0.6], "750 to 800": [0.2, 0.059, 0.0, 0.05, 0.2]}}, "dielectric_response": {"method": "Perturbation theory in r²SCAN+rVV10 by our DFT code, on a shifted 2×2×2 mesh, with the ions' part from the harmonic modes at Γ. One soft mode can dominate that part in a cell, so these are medians over every cell.", "known_error": "These weren't themselves checked against measurements. In 356 oxide cells both constants were a median 2% above those of a method in VASP, whose static constant erred by about 25% against measured oxides. That one was 1.6 to 1.8 times too high for five of nine films with much La or Zr, and only 0.4 to 0.6 of the four highest measured constants, those of Nb₂O₅, SrTa₂O₆, LaLuO₃ and a bismuth borate.", "electronic_dielectric_constant": 4.07, "static_dielectric_constant": 18.4, "mean_born_charges_e": {"Hf": 4.68, "O": -2.46, "Sc": 3.6, "Y": 3.75, "Zr": 4.76}}, "notes_on_the_results": {"remarks": ["3 of the 6 melts showed Bragg peaks at first, and ended amorphous only when cooled again, faster."]}, "run_times": ["r²SCAN+rVV10 relaxation, perturbation theory with a field and Allen–Feldman sums in our DFT code, 6 runs (98 to 101 atoms): 579 to 920 s each on 16 vCPUs (AMD EPYC, Intel Xeon)."]}